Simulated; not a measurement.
{"formula": "FeRh2S4", "space_group": "Fd-3m", "property": "a calculation that gave no result", "of": {"calculation": "a Mössbauer calculation", "settings": {"element": "Fe"}}, "method": {"name": "a Mössbauer calculation, for the crystal as relaxed in r²SCAN", "program": "dft"}, "notes": ["The remaining notes are on the crystal's structure and ground state.", "r²SCAN's large moments can open a gap in a chalcogenide or pnictide of Fe, Co or Ni that is really a metal, as FeSe is, though a real gap may also be over twice as wide.", "r²SCAN can choose the wrong magnetic order, or give one to a crystal that really has none."], "caution": "The crystal's structure or ground state is in some doubt; see the notes after the results.", "structure": {"origin_choice": 2, "cell": {"a": 9.891}, "sites": [["Fe", "8a", 0.125, 0.125, 0.125], ["Rh", "16d", 0.5, 0.5, 0.5], ["S", "32e", 0.2602, 0.2602, 0.2602]], "relaxed_in": "r²SCAN", "starting_structure": "a calculated one from the Materials Project"}, "ground_state": {"method": "r²SCAN", "program": "dft", "energy_above_hull_meV_per_atom": 0, "magnetic_order": "antiferromagnetic", "kind_of_order_is_decided_in_this_method": false}, "notes_on_the_results": {"notes": ["The electrons settled in another state when they were calculated again.", "The remaining notes are on the crystal's structure and ground state.", "Learned potentials relaxed some other structures of this formula and put them higher, and DFT didn't calculate them, so one may still be lower.", "The magnetic order is undecided, since the states that were compared may fill their orbitals differently.", "A distortion to a lower symmetry strains the crystal by up to 0.4% and shifts atoms by up to 0.01 Å, which is averaged out in the structure that is given."]}, "run_times": {"this_calculation": ["r²SCAN single point with electric field gradients, 3 runs (14 atoms, 192 k-points, spin-polarised): 71 s to 1.7 min each on 4 vCPUs (AMD EPYC), summing to 4.2 min."]}}